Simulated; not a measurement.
{"property": "adsorption energy", "adsorbate": "NH3", "adsorbate_name": "ammonia", "adsorbate_formula": "H3N", "surface": "bare monoclinic HfO₂(-111)", "series": ["Adsorption of the hydrides of C, N, O and F on bare monoclinic HfO₂(-111), changing the element", "Adsorption of the hydrides of group 15 on bare monoclinic HfO₂(-111), changing the element", "Adsorption of ammonia and the methylamines on bare monoclinic HfO₂(-111), changing the number of methyl groups", "Adsorption of ammonia and the primary amines, RNH2, on bare monoclinic HfO₂(-111), changing the group R", "Adsorption of NHx on bare monoclinic HfO₂(-111), changing the number of H", "Adsorption of NH3 on bare oxides, changing the oxide", "Adsorption of NH3 on bare HfO₂, changing its form and face", "Adsorption of NH3 on monoclinic HfO₂(-111), changing how the surface is ended"], "definition": "The energy of the slab with one adsorbate, less those of the relaxed clean slab and the free adsorbate, so that a negative one means binding. It has no zero-point, thermal or spin–orbit term.", "method": "Plane-wave PAW DFT, with a dipole correction and Gaussian smearing of 0.01 eV, extrapolated to none. r²SCAN+rVV10 relaxed the slabs at a cutoff of 570 eV with the Γ point. rev-vdW-DF2, RPBE-D3, HSE06-D3 and ωB97M-V are self-consistent single points on those structures, at 510 eV (570 for ωB97M-V). D3 is the dftd3 library's, with zero damping for RPBE and Becke–Johnson damping for HSE06. The free adsorbate is in a box, at Γ. The DFT code's cutoffs are the middle of a smooth edge, and its single points have its search for lower electronic states. The slab's runs have no spin, and that with the adsorbate was tested for a magnetic state.", "slab": "The slab was cut from the bulk crystal, with 3 trilayers, of which the lowest is held. Its back is bare and relaxed. Its cell has 72 O and 36 Hf, and one adsorbate on one side, which is 0.76 per nm².", "search": "The learned potential PET-MAD with D3 and another learned potential proposed poses from 208 starts and 72 further moves. DFT took a few steps in 10 trials, and went on to relax 3. The search was for the whole molecule, and didn't look for its reactions, whose products may lie much lower. Starts were put in contact, so a barrier may lie between the gas and a structure here.", "known_errors": "Against 25 measured energies of small molecules on bare MgO, TiO₂ and ZnO, r²SCAN+rVV10 passed our check. It missed them by 0.12 eV on average (20% of their mean), always binding too strongly, and changes between like cases by 0.08 eV (23%). The other methods' errors in the energies were 9% in rev-vdW-DF2, 17% in RPBE-D3, 24% in HSE06-D3 and 19% in ωB97M-V. In 76 adsorptions of molecules on silicon and, less often, its oxide and nitride, mostly weak ones, the mean differences from our values corrected to CCSD(T) were 8% (0.05 eV) for r²SCAN+rVV10, 10% for rev-vdW-DF2, 12% for ωB97M-V, 15% for RPBE-D3 and 17% for HSE06-D3. In 70 random cases, two searches that were at least as thorough as this one differed by over 0.05 eV in five (by up to 1.2 eV, or about 50%), and in a sixth only one of them found a minimum with the molecule whole. So a lower structure is missed in a few per cent or more. In 25 cases, 1.3 to 2 times the area moved the energy by 0.02 eV on average (1%), and 0.19 at most. In 27 cases on nine crystalline faces, a slab half as thick again moved it by 0.01 eV on average (1%) and 0.08 at most, but on rutile TiO₂(110) the thickness moved it by up to 0.3 eV (12%).", "adsorption_energy_eV": {"r²SCAN+rVV10": -1.43, "rev-vdW-DF2": -1.29, "RPBE-D3": -1.21, "HSE06-D3": -1.39, "ωB97M-V": -1.44}, "agreement": "The 5 functionals agree on the sign. They span 0.23 eV, or 16% of r²SCAN+rVV10's value.", "log10_of_the_desorption_rate_per_s": {"about": "Only an estimate, which takes the binding energy for the barrier. Its prefactor of 1e15 per second is assumed, and could be off by two or three powers of ten. Each 0.1 eV of error in the energy is about another, and r²SCAN+rVV10 mostly binds too strongly, so the true rate is probably higher, and may lie outside the range. A reaction may come first.", "150 °C": {"r²SCAN+rVV10": -2, "range_over_the_functionals": [-2, 1]}, "300 °C": {"r²SCAN+rVV10": 2, "range_over_the_functionals": [2, 4]}}, "in_r²SCAN+rVV10": {"geometry": {"about": "A bond here is a distance within 0.4 Å of the sum of two covalent radii, or 0.3 Å with H.", "binding": "Its N is bonded to 1 Hf of the surface. It donates 1 hydrogen bond.", "bonds_to_the_surface": {"adsorbate N (which had bonds to 3 H) to surface Hf (which had bonds to 6 O)": {"ang": [2.35], "bond_index_ICOBI": [0.39]}}, "hydrogen_bonds_ang": [{"adsorbate N–H···O": 2.21}], "height_of_its_lowest_N_over_the_outermost_O_ang": 1.17, "its_most_changed_bonds_free_and_adsorbed_ang": {"N–H": [[1.013, 1.025], [1.013, 1.014], [1.013, 1.014]]}, "angles_free_and_adsorbed_deg": {"at its bonded N": [[106.4, 106.5, 106.5], [107.5, 107.9, 109.2]]}, "largest_move_in_the_slab_but_for_H_ang": {"O": 0.13}, "shortest_distance_to_its_periodic_images_ang": 10.56}, "parts_of_the_energy_eV": {"straining_the_slab": 0.2, "straining_the_adsorbate": 0.01, "joining_the_two_in_those_shapes": -1.64}, "rVV10's_term_within_the_whole_eV": -0.16, "bader_charges_e": {"net_on_the_adsorbate's_atoms": 0.08, "at_its_closest_bonds_before_and_after": {"adsorbate N (which had bonds to 3 H)": [-1.05, -1.16], "surface Hf (which had bonds to 6 O)": [2.69, 2.72]}}, "dipole_of_the_free_adsorbate_debye": 1.5, "shift_of_the_vacuum_level_on_adsorption_eV": -0.6, "vibrations": {"about": "Harmonic and unscaled. The slab is fixed. Modes against the surface are rough, and those under 100 cm⁻¹ aren't listed.", "free_per_cm": [3594, 3594, 3467, 1668, 1667, 1039], "adsorbed_per_cm": [3578, 3516, 3331, 1657, 1640, 1224, 664, 583, 334, 272, 149, 129], "change_of_zero_point_energy_on_adsorption_eV": 0.13}, "structure": {"about": "In Å, from the slab's nearest atom, with z along the outward normal.", "cell_ang": [[11.87, 0.0, 0.0], [-4.945, 11.033, 0.0], [0.0, 0.0, 26.0]], "adsorbate": ["N -1.46 -2.56 1.16", "H -0.90 -1.71 1.07", "H -2.25 -2.34 1.77", "H -0.91 -3.28 1.61"], "nearest_atoms_of_the_slab": ["O 0.00 0.00 0.00", "Hf -2.08 -2.98 -1.06", "O -0.05 -2.41 -1.27", "O -2.71 -0.83 -0.54", "O -0.82 -4.73 -0.92", "O -3.28 -4.56 -0.44", "Hf 1.14 -0.75 -1.46", "Hf -1.48 0.96 -0.93", "Hf 1.07 -4.20 -1.48", "O -4.09 -2.52 -1.91"]}}, "orbital_levels_from_the_vacuum_eV": {"about": "A thin slab's edges differ from a thick crystal's, and may be those of either face. An empty level within 1.2 eV of the vacuum is left out.", "r²SCAN+rVV10": {"clean_slab_over_the_whole_zone": {"highest_filled": -6.84, "lowest_empty": -2.36}, "free_adsorbate": {"highest_filled": -6.49}, "clean_slab_on_the_mesh": {"highest_filled": -6.86, "lowest_empty": -2.3}, "with_the_adsorbate_on_the_mesh": {"highest_filled": -6.26, "lowest_empty": -1.71, "shares_of_those_on_the_adsorbate": [0.0, 0.01]}}, "HSE06": {"clean_slab_over_the_whole_zone": {"highest_filled": -7.52, "lowest_empty": -1.91}, "free_adsorbate": {"highest_filled": -7.36}, "with_the_adsorbate_on_the_mesh": {"highest_filled": -6.94, "lowest_empty": -1.36, "shares_of_those_on_the_adsorbate": [0.0, 0.12]}}}, "runs_below": "They are those on the slab with its adsorbate, and any that ran out of memory. The references' had like inputs, and are left out with their warnings. The first steps were stopped after six on purpose, which the DFT code can call a failure.", "run_times": ["relaxations with a learned potential, and not DFT, 2 runs (112 atoms): 1 to 14 s each on one shared H100.", "anneals by molecular dynamics, and relaxations with a learned potential, and not DFT (112 atoms): 16 s on one shared H100.", "search for poses with the learned potential PET-MAD-S 1.6.0 and D3 (112 atoms): 944 s on 16 vCPUs (AMD EPYC).", "r²SCAN+rVV10 first steps from several poses in the DFT code, 3 runs (112 atoms): 212 to 340 s each on 8 vCPUs (AMD EPYC).", "r²SCAN+rVV10 relaxation (112 atoms): 113 s on 8 vCPUs (AMD EPYC).", "r²SCAN+rVV10 forces at displaced structures, for vibrations, in the DFT code (112 atoms): 682 s on 8 vCPUs (AMD EPYC).", "r²SCAN+rVV10 single point, 2 runs (112 atoms): 175 to 260 s each on 8 vCPUs (AMD EPYC).", "rev-vdW-DF2 and RPBE single points (112 atoms): 58 s on 8 vCPUs (AMD EPYC).", "HSE06 single point (112 atoms): 18 s on one H100.", "ωB97M-V single point (112 atoms): 41 s on one H200."]}